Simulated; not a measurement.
{"formula": "CuGaTe2", "space_group": "I-42d", "property": "relaxed structure and ground state", "method": {"name": "rVV10", "program": "VASP 6.6.1", "in_general": "The crystal is relaxed with density functional theory in VASP, a plane-wave PAW code, using rVV10, a nonlocal van der Waals functional, with spin. DFT starts from a learned potential's guess (PET-MAD or PET-OMat) where that lies near the starting structure, and from the starting structure too where the guess goes far. A few collinear magnetic orders are tried wherever a moment survives, and the relaxation keeps the starting symmetry unless such an order lowers it. All this is at 0 K, for perfectly ordered crystals, without zero-point energy, spin–orbit coupling or a Hubbard U. VASP gives the energies, forces and stresses, and our own optimiser moves the atoms and the cell, with the stress corrected for the finite cutoff."}, "structure": {"cell": {"a": 6.132, "c": 12.254}, "sites": [["Cu", "4a", 0, 0, 0], ["Ga", "4b", 0, 0, 0.5], ["Te", "8d", 0.2361, 0.25, 0.125]], "relaxed_in": "rVV10", "starting_structure": "a calculated one from the Materials Project", "before_relaxation": {"space_group": "I-42d", "cell": {"a": 6.025, "c": 12.025}, "sites": [["Cu", "4a", 0, 0, 0], ["Ga", "4b", 0, 0, 0.5], ["Te", "8d", 0.2386, 0.25, 0.125]]}}, "values": {"volume_Å3_per_atom": 28.8, "density_g_per_cm3": 5.6, "formation_energy_eV_per_atom": -0.241, "band_gap_eV": 0.0, "magnetic_order": "none"}, "measured": ["Measured at an unlisted temperature: a = 5.994 Å and c = 11.910 Å (Hahn et al., Zeitschrift für anorganische und allgemeine Chemie 271, 153, 1953; COD 1542204). The relaxed volume is 7.7% larger. Only the cell is compared, since that entry's coordinates are uncertain."], "notes_on_the_results": {"notes": ["Relaxed CuGaTe₂: space group I-42d, 8 atoms in the primitive cell, 28.80 Å³ per atom, 5.60 g/cm³", "Neighbours: Cu has 4 Te at 2.61 Å [CuTe₄ tetrahedron]. Ga has 4 Te at 2.70 Å [GaTe₄ tetrahedron]. Te has 2 Cu at 2.61 Å and 2 Ga at 2.70 Å.", "Formation energy: −0.241 eV per atom, from fcc Cu (space group Fm-3m), α-Ga (space group Cmce) and trigonal Te (space group P3_121).", "Magnetism: no moments. No lower state came from starting with parallel spins.", "Band gap (rVV10): none, or under 0.05 eV, as the valence and conduction bands touch or nearly do. They are at most 0.01 eV apart, and the search goes no further. The density of states at the Fermi level, averaged over about 0.1 eV, is under 0.02 per eV per atom."]}, "run_times": {"this_calculation": ["VASP, rVV10 single point, 4 runs (8 atoms): from 25 s (3×3×3 k-mesh, spin-polarised, light settings) to 61 s (200 k-points) on 16 vCPUs, summing to 2.9 min.", "The learned potential PET-OMat, finite-difference Hessian to precondition DFT's relaxation (8 atoms): 13 s on 4 vCPUs (Intel Xeon).", "VASP, rVV10 relaxation (8 atoms, 5×5×5 k-mesh, 5 steps): 2.8 min on 16 vCPUs (Intel Xeon).", "VASP, rVV10 single point with band energies (8 atoms, 200 k-points, bands at 281 k-points): 4.1 min on 16 vCPUs (AMD EPYC).", "Together these used 2.6 vCPU-hours."]}}